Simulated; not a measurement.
{"formula": "PdCuGa", "space_group": "C2/m", "property": "plasma frequency and Fermi velocity", "method": {"name": "r²SCAN", "program": "The DFT code and BoltzTraP2 26.3.1", "known_error": "In our tests on 28 metals, its plasma frequencies missed the measured ones by 13% in the median and were mostly too high, most of all in the magnets Fe and FeSn, at 1.7 and 2.6 times the measured."}, "notes": ["BoltzTraP2 interpolated the bands from 1814 irreducible k-points. The sums over the Fermi surface are at 300 K, without spin–orbit coupling. The plasma frequency is Drude's, unscreened. All electrons are taken to have one mean free path λ, which isn't calculated. Correlations that make electrons heavier are left out."], "caution": "The crystal's structure or ground state is in some doubt; see the notes after the results.", "structure": {"cell": {"a": 8.641, "b": 4.279, "c": 5.121, "beta": 120.38}, "sites": [["Pd", "4i", 0.1748, 0, 0.2657], ["Cu", "4i", 0.5121, 0, 0.7613], ["Ga", "4i", 0.1686, 0, 0.7597]], "relaxed_in": "r²SCAN", "starting_structure": "a calculated one from the Alexandria database"}, "values": {"plasma_frequency_eV": 6.91, "rms_fermi_velocity_1e5_m_per_s": 8.73, "resistivity_times_mean_free_path_1e-16_ohm_m2": 9.71, "lowest_plasma_frequency_eV": 5.6, "highest_plasma_frequency_eV": 7.77, "resistivity_times_mean_free_path_along_best_axis_1e-16_ohm_m2": 8.42, "resistivity_times_mean_free_path_along_worst_axis_1e-16_ohm_m2": 13.6}, "ground_state": {"method": "r²SCAN", "program": "dft", "energy_above_hull_meV_per_atom": 87, "magnetic_order": "none"}, "notes_on_the_results": {"notes": ["The plasma frequency is 7.77 eV at 10° from c, 7.19 along b and 5.60 at 10° from the normal to the bc plane, with a root mean square of 6.91. On their own k-mesh, these sums have 0.33 states per eV and atom at the Fermi level.", "The resistivity times λ is 8.42 × 10⁻¹⁶ Ω m² at 6° from c, 8.57 along b and 13.6 at 6° from the normal to the bc plane, with a harmonic mean of 9.71.", "The remaining notes are on the crystal's structure and ground state.", "The crystal's relaxation moved far from the starting structure."]}, "run_times": {"this_property": ["r²SCAN single point with band energies (6 atoms, 560 k-points, bands at 238 k-points): 23 s on 4 vCPUs (Intel Xeon).", "r²SCAN single point with band energies, 5 runs (6 atoms, 560 k-points): from 14 s to 23 s (both of those: bands at 320 k-points) on 16 vCPUs (Intel Xeon), summing to 89 s.", "BoltzTraP2, band interpolation and Boltzmann transport, 3 runs (6 atoms, 4 bands): from 7 s (238 irreducible k-points) to 15 s (1,814 irreducible k-points) on 4 vCPUs (AMD EPYC), summing to 29 s.", "Together these used 27 vCPU-minutes."]}}